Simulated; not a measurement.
{"formula": "Ca2CdAs2", "space_group": "Cmc2_1", "property": "band gap's change with temperature", "method": {"name": "the non-adiabatic theory of Allen, Heine and Cardona, with r²SCAN's electrons and harmonic phonons from displaced atoms in a supercell", "program": "VASP 6.6.1, with our DFT code for the Born charges and the electronic permittivity; UPET 0.3.1 for the learned potentials; phonopy 4.13.0 to test the phonons; and our own scripts for the force constants, the longest polar waves and Fröhlich's estimate", "known_error": "In our tests on tetrahedral group IV, III–V and II–VI semiconductors, 12 slopes near 300 K were typically 12% off measurement, mostly too gentle, and 15 zero-point shifts 40% off (most against the values in Miglio et al., arXiv:2011.12765), mostly too large in size, but other crystals may err far more: in LiH the method missed nearly all of the gap's measured fall from 0 to 300 K."}, "notes": ["Each shift, and each change of the cell, is from the static crystal, whose atoms are at rest. A band edge's shift is positive upward in energy. The edges' wave vectors are the ground state's, and a real or warm crystal may order its valleys otherwise. Excitons, spin–orbit coupling and the phonons' anharmonicity are left out.", "The phonons were calculated in one supercell, of 80 atoms and with one wave vector for its electrons, and interpolated to a mesh of 18×18×10, with a correction for longer polar waves.", "The interpolation has the atoms' dipoles but not their quadrupoles, which overstates the piezoelectric coupling to sound, and can steepen the gap's fall by a few hundredths of a meV/K.", "The vibrations are calculated without rVV10, in the cell that was relaxed with it.", "Fröhlich's binding, αħω, is what the field of the polar phonons alone would give a carrier at its band edge, and is only for comparison. Its mass is the square of the mean of √m over directions and over the edge's bands, a polar phonon's energy from the edge.", "The remaining notes are on the crystal's structure and ground state.", "The gap in r²SCAN+rVV10 is typically 20 to 30% too narrow, by our tests."], "caution": "Some of these results are doubtful; see the notes after them.", "structure": {"cell": {"a": 4.298, "b": 16.37, "c": 7.125}, "sites": [["Ca", "4a", 0, 0.0327, 0], ["Ca", "4a", 0, 0.2001, 0.3433], ["Cd", "4a", 0, 0.4015, 0.1643], ["As", "4a", 0, 0.1807, 0.7708], ["As", "4a", 0, 0.4356, 0.7879]], "relaxed_in": "r²SCAN+rVV10", "starting_structure": "a measured one from the Crystallography Open Database"}, "values": {"slope_at_300_K_meV_per_K": null, "zero_point_shift_meV": null, "shift_at_300_K_meV": null, "change_from_0_to_300_K_meV": null, "band_gap_at_300_K_in_r²SCAN+rVV10_eV": null, "by_vibrations_at_a_fixed_lattice": {"slope_at_300_K_meV_per_K": -0.29, "zero_point_shift_meV": -56, "shift_at_300_K_meV": -119}, "valence_edge_at_a_fixed_lattice": {"at": "Γ", "slope_at_300_K_meV_per_K": 0.07, "zero_point_shift_meV": 22, "shift_at_300_K_meV": 36}, "conduction_edge_at_a_fixed_lattice": {"at": "Γ", "slope_at_300_K_meV_per_K": -0.23, "zero_point_shift_meV": -34, "shift_at_300_K_meV": -83}, "frohlich_coupling": {"hole": 0.75, "electron": 0.46}, "frohlich_binding_meV": {"hole": 20, "electron": 12}, "frohlich_mass_m_e": {"hole": 0.43, "electron": 0.16}, "mean_electronic_permittivity": 9.2, "mean_static_permittivity": 16.9, "mean_polar_phonon_meV": 27, "mean_phonon_meV": 18, "rms_displacement_along_one_axis_pm": {"Ca": {"0 K": 5.5, "300 K": 11.2}, "As": {"0 K": 4.4, "300 K": 9.9}, "Cd": {"0 K": 4.2, "300 K": 10.4}}}, "ground_state": {"method": "r²SCAN+rVV10", "program": "our DFT code", "energy_above_hull_meV_per_atom": 0, "band_gap_eV": 1.36, "magnetic_order": "none"}, "notes_on_the_results": {"notes": ["The thermal expansion is left out, since in the learned potential PET-OMAD, which relaxes the structure in place of DFT, some modes change so steeply with strain that the approximation fails by 300 K, as it does near a soft mode or in a very anharmonic crystal.", "Taken at face value it gives a mean linear coefficient of 6.4 × 10⁻⁶/K.", "Without the expansion there are no totals, and the values at a fixed lattice aren't those of a real crystal.", "Halving that mesh moves the shifts at 0 and 300 K by 13 and 11 meV, and the slope by 0.01 meV/K.", "In VASP's runs for the vibrations, the gap between the wave vectors of the ground state's edges is 1.38 eV before any shift."]}, "run_times": {"this_property": ["Our DFT code, r²SCAN single point (10 atoms, 120 k-points): 22 s on 4 vCPUs (Intel Xeon).", "Our DFT code, r²SCAN DFPT permittivity and Born charges with their ground state (10 atoms, 120 k-points, further k-points of its own for the field's response): 37 s on 16 vCPUs (AMD EPYC).", "The learned potential PET-OMAD, relaxation, and quasi-harmonic phonons in supercells (10-atom unit cell): 1.7 min on 4 vCPUs (AMD EPYC).", "Our DFT code, r²SCAN+rVV10 single point with band energies, 3 runs (10 atoms, 48 k-points): from 14 s (bands at 8 k-points) to 17 s (bands at 14 k-points) on 4 vCPUs (AMD EPYC), summing to 47 s."]}}